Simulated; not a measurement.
{"formula": "GdYO2", "space_group": "R-3m", "property": "optical response and colour of a metal", "method": {"name": "r²SCAN", "program": "dft", "known_error": "In our tests on 21 metals, its reflectance near 633 nm missed the measured one by 4 percentage points in the median, but by 19 to 28 in copper, TiN and AuAl₂, and in an earlier test by 38 in VN."}, "notes": ["The spectrum is that of independent particles, without local fields or spin–orbit coupling. The free electrons' damping isn't calculated, but taken as 0.1 eV. The transitions between bands are smeared by 0.1 eV, and their lifetimes, which would smooth peaks and dips, are left out.", "A reflectance is a flat surface's at normal incidence, and the colour is that of its mirror reflection in daylight. They and ε are means over polarisations. The film is free-standing and has that mean ε, and the sunlight is AM1.5G. The sphere is far smaller than the wavelength, and a value for a range is a mean over photon energy.", "The lowest plasmon is taken as the first energy at which ε₁ rises through zero with an ε₂ under 2, or under 5 if that zero is sharp. The strongest peak of energy loss can lie far higher.", "The remaining notes are on the crystal's structure and ground state.", "A non-collinear magnetic order, of which none was calculated, may be lower.", "Without a U, r²SCAN can turn an insulating oxide or halide with moments into a metal.", "r²SCAN can choose the wrong magnetic order in a metal."], "caution": "Some of these results are doubtful; see the notes after them.", "structure": {"cell": {"a": 3.586, "c": 19.66}, "sites": [["Gd", "3a", 0, 0, 0], ["Y", "3b", 0, 0, 0.5], ["O", "6c", 0, 0, 0.1136]], "relaxed_in": "r²SCAN", "starting_structure": "a calculated one from the Alexandria database"}, "values": {"unscreened_plasma_energy_of_free_electrons_eV": 2.42, "polarisation_of_plasmon_and_onset": "across c", "lowest_plasmon_eV": 3.77, "interband_onset_eV": null, "width_of_clear_window_above_plasmon_eV": 0.0, "reflectance_percent": {"450 nm": 39, "550 nm": 42, "633 nm": 47, "650 nm": 47}, "permittivity_at_633_nm": {"ε1": -2.0, "ε2": 7.3}, "interband_ε2": {"0.5 eV": 32, "0.75 eV": 18, "1 eV": 12, "1.25 eV": 10, "1.5 eV": 12, "2 eV": 6.7, "3 eV": 2.8, "5 eV": 2.2}, "plasmonic_quality_−ε1/ε2_at_633_nm": 0.28, "colour_CIELAB": {"L*": 71, "a*": 4, "b*": 6, "C*": 7}, "sunlight_absorbed_by_an_opaque_piece_percent": 56, "daylight_through_a_10_nm_film_percent": 58, "width_of_hyperbolic_range_eV": null, "absorption_of_a_small_sphere_in_water_um2_per_um3": {"400 to 700 nm": 37, "700 to 1350 nm": 7.0}, "mean_interband_ε2_from_800_to_2500_nm": 15}, "ground_state": {"method": "r²SCAN", "program": "dft", "energy_above_hull_meV_per_atom": 103, "magnetic_order": "antiferromagnetic"}, "notes_on_the_results": {"notes": ["The free electrons' plasma energy is 2.42 eV (2.9 across c and 0.6 along c). The plasmon is given for light polarised across c, where the crystal conducts best. With the transitions between bands, the lowest plasmon lies at 3.77 eV, where that polarisation's ε₁ rises through zero and ε₂, with the free electrons' part, is 1.3. By axis, the lowest plasmons are: 3.77 eV across c and none under 8 eV (a zero at 0.16 eV is too damped) along c.", "Up to 8 eV, the mean ε₂ of the transitions between bands has a local peak of 5.2 at 7.2 eV. For light polarised across c, the ε₂ of the transitions between bands is already over 1 at 0.3 eV, the lowest energy that is looked at, so no onset is given. But it falls under 1 higher up. Counting only energies below 5 eV, it stays there longest from 4.13 eV, and that stretch ends at 4.70 eV. It is over 1 at the plasmon, so no clear window, in which it would stay under 1, opens there.", "At 633 nm, by axis, ε is −6.3 + 9.3i across c and 6.4 + 3.1i along c. Depending on the polarisation, the reflectance runs from 22 to 61%, a contrast of 39 points.", "Between 0.5 and 5 eV, a small sphere of it in water absorbs with its most prominent peak at 2.95 eV, where its cross-section for each volume is 60 μm² per μm³ and ε is −2.5 + 2.8i for the polarisation that absorbs most. The sphere's plasmon needs ε₁ near −3.5 and a small ε₂.", "From 0.58 eV to 0.79 eV the crystal is hyperbolic: ε₁ is negative for one polarisation and positive for another, and in both larger in size than ε₂. The loss matters least at 0.60 eV, where ε is −21 + 43i across c and 5.2 + 2.0i along c. Its lower end is set by the positive ε₁, and just beyond it ε is 5.8 + 7.6i at 18° from c. Its upper end is set by the negative ε₁, and just beyond it ε is −14 + 15i across c.", "These are the figures of the magnetic order that is given, and can change much with that order. The plasma energy and colour can be far off if the moments are false. Its magnetic order, with its orbitals, has less symmetry than the structure, and so adds to any difference between polarisations. Domains, or warmth, would average that part out. r²SCAN misplaces the f levels of Gd, so the transitions from or to them are unreliable.", "The order of its spins splits polarisations that the structure makes alike, so its contrast between polarisations and any hyperbolic range may owe something to that order, and aren't given as values.", "The remaining notes are on the crystal's structure and ground state.", "In its magnetic order, a distortion strains the crystal by up to 0.3%, which is averaged out in the structure that is given."]}, "run_times": {"this_property": ["r²SCAN single point with independent-particle optics (8 atoms, 588 k-points, 78 empty bands, spin-polarised): 29 min on 16 vCPUs (AMD EPYC)."]}}